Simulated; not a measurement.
{"property": "core-level binding energies and their shifts (XPS)", "surface": "amorphous InGaZnO₄ with 6.9 OH per nm²", "species": "CO (carbon monoxide), after a reaction on the surface. It has become CHO2 (with OH from the slab, bonded to the surface's In and Zn). Within the slab 1 In–O and 1 Zn–O bonds opened.", "structure_from": "r²SCAN+rVV10 in our DFT code relaxed it, after a search with a learned potential. That search was for the whole adsorbate and met this product on the way, so other products may lie lower, and the barrier to it wasn't calculated. In that functional it lies at -0.54 eV from the clean slab and the free adsorbate.", "series": ["Core levels of the products of the adsorption of light diatomic gases on amorphous InGaZnO₄ with 6.9 OH per nm², changing the molecule", "Core levels of the products of the adsorption of CO on hydroxylated amorphous oxides, changing the oxide"], "slab": "The slab was cut from a glass that the learned potential PET-MAD-S 1.6 quenched from the melt, and that r²SCAN+rVV10 relaxed to zero stress. Its lower part is held, and carries three split water molecules. That potential placed the water, and annealed the slab, and r²SCAN+rVV10 then chose among several forms. Here its cell has 56 O, 12 Zn, 12 In, 12 Ga, 14 H and C in all, on 1.16 nm², which makes 0.86 of the added species per nm². This is one patch of 1.2 nm² of one glass, whose sites differ from each other and from other patches'. The clean face is metastable, as a rearranged form of a slab of 105 atoms lies about 0.4 eV lower in r²SCAN+rVV10.", "definition": "A binding energy is the energy that takes one electron out of that atom's core shell, with the other electrons relaxed and the nuclei held, as in the main line of an X-ray photoelectron spectrum (XPS). It counts from the clean face's vacuum level, with the substrate's own lines held where they are on the clean face, as spectra are aligned in practice. A measured spectrum counts from the sample's Fermi level, and so lies several eV lower, so it's the distances between the lines here, the substrate's included, that compare with one. A shift is this line less the other, so that a positive one is a higher binding energy. Its initial-state part is the change in the depth of the shell's Kohn–Sham level without a hole, and its final-state part is the rest, which is negative where the hole is better screened. Satellites, multiplets and vibrations are left out.", "method": "Plane-wave PAW DFT in VASP 6.6.1, in r²SCAN, HSE06 and PBEsol, all on that one structure, with a cutoff of 450 eV, real-space projectors, Gaussian smearing of 0.05 eV, the Γ point, and the Coulomb kernel cut off across the vacuum. The PAW files are O, Zn, In_d, Ga_d, H and C. Each energy is the difference of two self-consistent total energies, with and without the hole (ΔSCF). The hole is spherical and has no spin, and the rest of the core is frozen. The runs have no spin. The electron leaves the slab. Our own classical correction turns the thin slab, with a hole in every cell, into a thick solid with one hole. It treats the hole as a charge in a layered dielectric (after Komsa and Pasquarello, Phys. Rev. Lett. 110, 095505, 2013), whose permittivity is the slab's own answer to a field in r²SCAN. With a hole the bands' fillings are held, with few or no empty bands, so VASP's warnings of too few bands and of their order are expected. The energy is minimised until a step gains under 3 meV, or for at most 16 steps (twice, if those still gain over 30), in PBEsol from the ground state's orbitals, and then in each other functional from the last one's. That aims at the state which grows out of the ground state, though where the hole pulls an empty level down, electrons can drift into it. Charges are Bader's, from critic2, and count the hole's own. They're only a rough guide to a shift, since a hole makes its atom's basin swell, and the border between two atoms of one element moves easily. So a species' gain of Bader electrons overstates what the hole draws from the slab, most of all where its atom is bonded to the surface. A bond here is a distance within about 0.4 Å of the sum of two covalent radii.", "scale": "The calculation gives only differences, so each functional is made to match one measured line of each element, which no shift depends on: O 1s at 539.9 eV in H2O gas (as given by Ozaki et al., 2016); C 1s at 290.84 eV in CH4 gas (as given by Wang and Chong, 2025); In 3d5/2 at 443.9 eV from the Fermi level in indium (as given by the X-Ray Data Booklet), with HSE06 made to match r²SCAN on InMe3 gas instead; Zn 2p3/2 at 1021.8 eV from the Fermi level in zinc (as given by the X-Ray Data Booklet), with HSE06 made to match r²SCAN on ZnMe2 gas instead; Ga 2p3/2 at 1116.4 eV from the Fermi level in gallium (as given by the X-Ray Data Booklet), with HSE06 made to match r²SCAN on GaMe3 gas instead. ", "known_errors": "Our lab check was on OH, water and small molecules on oxides, half of them on TiO₂. r²SCAN missed 14 measured shifts between two lines of one element in one sample by 0.30 eV on average, or 11% of their mean size (HSE06 by 0.31 eV and PBEsol by 0.29 eV), and by 1.1 at most, and had the right sign in 14 of the 14 of 0.2 eV or more. It missed 4 distances between lines of unlike elements by 0.34 eV on average, or 0.16% (HSE06 by 0.26 eV and PBEsol by 0.53 eV), and by 0.5 at most. That met our own marks. It had no case like this one, with such a species on this sort of substrate, so these values' errors may be larger. The scale of In, Zn and Ga is set in a metallic crystal, and carries over to other materials less well. On such scales r²SCAN's binding energies of gases were off from measurements by -0.1 to +0.1 eV for Sn, -1.2 to -0.3 eV for Ti, -1.1 to -0.3 eV for Cr, +0.3 to +0.4 eV for Fe and +0.2 to +0.9 eV for Co (at most 0.3%), and no other element was tested. A distance between such a line and another element's has that error too, and shifts between like compounds should be surer. On the molecules by which we chose the PAW files, r²SCAN's shifts differed on average from those of all-electron PySCF, whose whole core relaxes, by 0.03 eV for O (2%; 8 molecules; 0.05 eV in the final-state part alone), 0.05 eV for C (1%; 10 molecules; 0.03 eV in the final-state part alone), 0.04 eV for In (2%; 3 molecules; 0.08 eV in the final-state part alone), 0.14 eV for Zn (6%; 3 molecules; 0.29 eV in the final-state part alone) and 0.04 eV for Ga (2%; 4 molecules; 0.29 eV in the final-state part alone). In tests on a few insulators and semiconductors, a line moved by 0.03 eV on average and 0.16 at most with the holes twice as far apart, at the same coverage (21 holes, in PBEsol); by 0.03 eV on average and 0.10 at most with a thicker slab (9 holes, in PBEsol); by 0.01 eV on average and 0.08 at most with a finer k-mesh (15 holes, in PBEsol); by 0.03 eV on average and 0.13 at most with a cutoff of 600 eV and exact projectors (9 holes, in r²SCAN). Between our thin slabs of one compound, the distance of the substrate's own lines from each other varies by up to about 0.4 eV (0.7 in SrTiO₃). No shift of a surface species from a free molecule was checked against measurements, and such a one also has the error of the face's vacuum level. The lines are for this coverage, and include the field of the species in the other cells. In three PBEsol tests outside metals, a quarter of the coverage moved a line by 0.14 to 0.37 eV, or 14 to 27% of the species' change to the vacuum level. A line also depends on its structure: bonds 0.02 Å shorter moved one molecule's Hf 4f by 0.22 eV.", "substrate": {"about": "Its own lines are of a hole on one atom near the clean slab's middle, which is only 5 Å under its outermost atoms, moved by their initial-state shifts to the mean of that element's atoms there.", "binding_energy_eV": {"In 3d5/2": {"r²SCAN": 448.97, "HSE06": 449.05, "PBEsol": 448.82}, "Ga 2p3/2": {"r²SCAN": 1121.72, "HSE06": 1121.84, "PBEsol": 1121.49}, "Zn 2p3/2": {"r²SCAN": 1025.85, "HSE06": 1025.97, "PBEsol": 1025.75}, "O 1s": {"r²SCAN": 534.55, "HSE06": 534.54, "PBEsol": 534.64}}, "standard_deviation_of_those_atoms'_levels_in_r²SCAN_eV": {"In": 0.35, "Ga": 0.36, "Zn": 0.21, "O": 0.43}, "electronic_permittivity_in_the_slab's_middle_in_r²SCAN": 4.0, "change_of_the_vacuum_level_from_the_clean_face's_in_r²SCAN_eV": -0.11}, "lines": [{"line": "O 1s", "atom": "O1", "which_is": "O in CO, bonded to C, and to Zn of the surface", "atoms_like_it_with_itself": 1, "bond_lengths_ang": {"C": [1.22], "surface Zn": [2.26]}, "height_over_the_clean_face's_outermost_heavy_atom_ang": -0.3, "binding_energy_eV": {"r²SCAN": 537.2, "HSE06": 537.21, "PBEsol": 537.25}, "shifts": [{"from": "the substrate's own line", "eV": {"r²SCAN": 2.65, "HSE06": 2.67, "PBEsol": 2.6}, "initial-state_part_in_r²SCAN_eV": 1.43, "final-state_part_in_r²SCAN_eV": 1.22}, {"from": "free CO's O bonded to C", "eV": {"r²SCAN": -5.45, "HSE06": -5.39, "PBEsol": -5.5}, "initial-state_part_in_r²SCAN_eV": -2.22, "final-state_part_in_r²SCAN_eV": -3.23}], "in_r²SCAN": {"bader_charge_without_and_with_the_hole_e": [-1.23, -0.72], "species'_gain_of_bader_electrons_with_the_hole": 0.46, "correction_for_the_hole's_images_already_included_eV": 2.81}}, {"line": "C 1s", "atom": "C2", "which_is": "C in CO, bonded to O, and to O and In of the surface", "atoms_like_it_with_itself": 1, "bond_lengths_ang": {"O": [1.22], "surface O": [1.35], "surface In": [2.24]}, "height_over_the_clean_face's_outermost_heavy_atom_ang": 0.1, "doubt": "Its energy was slow to settle, probably as electrons drifted into a level that the hole pulls down. So every functional's value may include some or all of that transfer, and a measured line may be split, or lie higher. ", "binding_energy_eV": {"r²SCAN": 292.8, "HSE06": 293.19, "PBEsol": 292.79}, "shifts": [{"from": "free CO's C bonded to O", "eV": {"r²SCAN": -3.54, "HSE06": -3.32, "PBEsol": -3.6}, "initial-state_part_in_r²SCAN_eV": 0.72, "final-state_part_in_r²SCAN_eV": -4.26}], "in_r²SCAN": {"bader_charge_without_and_with_the_hole_e": [1.27, 0.46], "species'_gain_of_bader_electrons_with_the_hole": 1.1, "correction_for_the_hole's_images_already_included_eV": 2.71}}, {"line": "In 3d5/2", "atom": "In3", "which_is": "surface In bonded to 4 O, and to C of the species", "atoms_like_it_with_itself": 1, "bond_lengths_ang": {"O": [2.07, 2.16, 2.18, 2.18], "species C": [2.24]}, "height_over_the_clean_face's_outermost_heavy_atom_ang": -1.4, "binding_energy_eV": {"r²SCAN": 449.61, "HSE06": 449.73, "PBEsol": 449.46}, "shifts": [{"from": "the substrate's own line", "eV": {"r²SCAN": 0.64, "HSE06": 0.68, "PBEsol": 0.63}, "initial-state_part_in_r²SCAN_eV": 0.48, "final-state_part_in_r²SCAN_eV": 0.16}], "in_r²SCAN": {"bader_charge_without_and_with_the_hole_e": [1.79, 2.19], "correction_for_the_hole's_images_already_included_eV": 2.63}}, {"line": "Zn 2p3/2", "atom": "Zn4", "which_is": "surface Zn bonded to 4 O, and to O of the species", "atoms_like_it_with_itself": 1, "bond_lengths_ang": {"O": [1.92, 1.99, 2.02, 2.09], "species O": [2.26]}, "height_over_the_clean_face's_outermost_heavy_atom_ang": -2.5, "binding_energy_eV": {"r²SCAN": 1025.93, "HSE06": 1026.05, "PBEsol": 1025.84}, "shifts": [{"from": "the substrate's own line", "eV": {"r²SCAN": 0.08, "HSE06": 0.08, "PBEsol": 0.1}, "initial-state_part_in_r²SCAN_eV": -0.25, "final-state_part_in_r²SCAN_eV": 0.33}], "in_r²SCAN": {"bader_charge_without_and_with_the_hole_e": [1.34, 1.95], "correction_for_the_hole's_images_already_included_eV": 2.53}}, {"line": "O 1s", "atom": "O5", "which_is": "surface O bonded to H, and to C of the species", "atoms_like_it_with_itself": 1, "bond_lengths_ang": {"H": [0.97], "species C": [1.35]}, "height_over_the_clean_face's_outermost_heavy_atom_ang": 1.3, "binding_energy_eV": {"r²SCAN": 539.06, "HSE06": 539.1, "PBEsol": 539.04}, "shifts": [{"from": "the substrate's own line", "eV": {"r²SCAN": 4.51, "HSE06": 4.57, "PBEsol": 4.4}, "initial-state_part_in_r²SCAN_eV": 2.73, "final-state_part_in_r²SCAN_eV": 1.78}], "in_r²SCAN": {"bader_charge_without_and_with_the_hole_e": [-1.2, null], "correction_for_the_hole's_images_already_included_eV": 2.96}}], "agreement_of_the_functionals": {"shifts_whose_sign_they_agree_on": 5, "shifts_whose_sign_they_disagree_on": 0, "other_shifts_within_0.1_eV_of_zero_in_one_or_more": 1, "their_mean_span": "0.11 eV, or 4% of the shifts' mean size"}, "clean_face's_top_atoms'_binding_energies_in_r²SCAN_eV": ["O bonded to H, Ga and In, 2.7 Å deep: 535.99", "O bonded to H, Ga and In, 0.3 Å deep: 537.20", "Zn bonded to 4 O, 1.8 Å deep: 1026.25", "In bonded to 5 O, 1.4 Å deep: 449.67", "O bonded to H and Ga, 0.0 Å deep: 536.09", "O bonded to H and Ga, 0.4 Å deep: 536.46", "O bonded to H and 2 Zn, 1.8 Å deep: 536.45", "O bonded to H, In and Zn, 0.5 Å deep: 535.83"], "structure": {"about": "In Å, with z along the outward normal. The atoms with lines are numbered, and the rest of the species and the slab's nearest atoms follow.", "cell_ang": [[10.829, 0.0, 0.0], [0.318, 10.751, 0.0], [0.0, 0.0, 24.0]], "atoms": ["O1 0.00 0.00 0.00", "C2 -0.03 1.17 0.37", "In3 0.50 2.77 -1.10", "Zn4 0.39 -0.51 -2.16", "O5 -0.50 1.38 1.62", "H -0.50 2.33 1.79", "O 0.49 1.36 -2.62", "O 1.42 -2.09 -1.54", "O -1.53 -1.09 -2.42", "O 1.55 -0.59 -3.91", "O -0.15 4.11 -2.67", "O 2.59 3.35 -0.94", "O -0.08 4.59 -0.05", "H 1.87 -1.99 -0.69", "H -2.36 -0.63 0.80", "H 2.71 4.14 -0.41", "H 0.33 -3.42 -2.02", "Zn 2.63 -2.13 -3.09", "O -2.29 2.12 -1.78", "H -0.46 4.87 0.79", "O -2.92 -0.86 0.05", "Ga -0.98 5.45 -1.52", "Ga 1.76 1.23 -4.36", "In -1.20 2.17 -3.71", "Zn -2.83 0.35 -1.45", "Ga -2.02 -1.39 -4.17", "Zn -2.14 -2.30 -1.07", "Zn 0.97 -1.76 -5.26", "Ga 3.63 3.32 -2.50"]}, "run_times": ["the ground state of a slab in VASP, in PBEsol and then r²SCAN and then HSE06, with its answer to a field (107 atoms): 1,265 s on 16 vCPUs (Intel Xeon).", "a core hole of a slab in VASP, in PBEsol and then r²SCAN and then HSE06, 5 runs (107 atoms): 863 to 1,436 s each on 16 vCPUs (AMD EPYC, Intel Xeon)."]}